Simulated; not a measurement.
{"formula": "Y2PdGa", "space_group": "Amm2", "property": "electric field gradients and quadrupole couplings", "method": {"name": "r²SCAN", "program": "our DFT code", "known_error": "In our tests on 74 crystals, 83 quadrupole couplings of various elements lay typically 10% from the measured ones, and within 25% four times in five, though small ones can be far off."}, "notes": ["The gradients are for atoms at rest. Vzz is the tensor's principal value of largest size. A coupling is the size of eQVzz/h, for the isotope's tabulated quadrupole moment Q (Stone, IAEA, INDC(NDS)-0833, 2021). A site's number counts its element's sites in the structure's order.", "The gradient at Pd is what is left of large parts that cancel. In our repeats of gradients over 0.3 × 10²¹ V/m² that passed our other checks, our DFT code's and VASP's sizes differed by over a quarter at 3 of 36 sites of Pd and 12 of 55 of Pt."], "caution": "Some of these results are doubtful; see the notes after them.", "structure": {"cell": {"a": 4.469, "b": 3.745, "c": 11.031}, "sites": [["Y", "2a", 0, 0, 0], ["Y", "2b", 0.5, 0, 0.2809], ["Pd", "2a", 0, 0, 0.7136], ["Ga", "2b", 0.5, 0, 0.5618]], "relaxed_in": "r²SCAN", "starting_structure": "a calculated one from the Open Quantum Materials Database"}, "values": {"sites": {"Y1": {"Vzz_1e21_V_per_m2": -1.48, "asymmetry": 0.1}, "Y2": {"Vzz_1e21_V_per_m2": 2.13, "asymmetry": 0.36}, "Pd": {"Vzz_1e21_V_per_m2": 12.2, "asymmetry": 0.06, "isotope": "105Pd", "quadrupole_coupling_size_MHz": 195, "highest_NQR_line_MHz": 58.4}, "Ga": {"Vzz_1e21_V_per_m2": 6.5, "asymmetry": 0.19, "Vzz_axis": "along b", "isotope": "69Ga", "quadrupole_coupling_size_MHz": 26.9, "highest_NQR_line_MHz": 13.5}}}, "ground_state": {"method": "r²SCAN", "program": "our DFT code", "energy_above_hull_meV_per_atom": 46, "magnetic_order": "none"}, "notes_on_the_results": {"notes": ["By Löwdin's projections, Ga's p orbital along the axis of Vzz holds 0.78 electrons, and the two across it 0.96 each on average. These counts move charge from anions to cations, so they compare only between sites with like neighbours, and to about 0.03 electron. In our tests an imbalance of under 0.2 electron followed the gradient poorly.", "At Y1, Y2 and Pd, a coarser mesh of k-points may change the gradient by up to a quarter, or by 0.04 × 10²¹ V/m² where it is small."]}, "run_times": {"this_property": ["Our DFT code, r²SCAN single point with electric field gradients, 2 runs (4 atoms): 21 s (4,374 k-points) and 40 s (10,584 k-points) on 16 vCPUs (AMD EPYC).", "Our DFT code, r²SCAN single point (4 atoms, 2,160 k-points): 54 s on 4 vCPUs (AMD EPYC).", "Together these used 20 vCPU-minutes."]}}